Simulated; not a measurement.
{"formula": "CuInSe2", "space_group": "P-4m2", "property": "plasma frequency and Fermi velocity", "method": {"name": "r²SCAN+rVV10", "program": "The DFT code and BoltzTraP2 26.3.1", "known_error": "In our tests on 28 metals, its plasma frequencies missed the measured ones by 13% in the median and were mostly too high, most of all in the magnets Fe and FeSn, at 1.7 and 2.6 times the measured."}, "notes": ["The remaining notes are on the crystal's structure and ground state.", "r²SCAN+rVV10 puts Cu's and Ag's filled d levels too high, so such a compound's gap is typically 0.6 to 1.1 eV too narrow, and can close."], "caution": "Some of these results are doubtful; see the notes after them.", "structure": {"cell": {"a": 4.104, "c": 5.751}, "sites": [["Cu", "1a", 0, 0, 0], ["In", "1c", 0.5, 0.5, 0.5], ["Se", "2g", 0, 0.5, 0.2197]], "relaxed_in": "r²SCAN+rVV10", "starting_structure": "a calculated one from the Alexandria database"}, "values": {"plasma_frequency_eV": null, "rms_fermi_velocity_1e5_m_per_s": null, "resistivity_times_mean_free_path_1e-16_ohm_m2": null}, "ground_state": {"method": "r²SCAN+rVV10", "program": "dft", "energy_above_hull_meV_per_atom": 0, "magnetic_order": "none"}, "notes_on_the_results": {"notes": ["The sums over the Fermi surface are at 300 K, without spin–orbit coupling. The plasma frequency is Drude's, unscreened. All electrons are taken to have one mean free path λ, which isn't calculated. Correlations that make electrons heavier are left out. The figures below failed a check, so they are only a guide, and aren't given as values.", "The plasma frequency is 0.16 eV in the ab plane and 0.17 along c, with a root mean square of 0.16. The root-mean-square velocity is 4.34 × 10⁵ m/s.", "The resistivity times λ is 11000 × 10⁻¹⁶ Ω m² in the ab plane and 11000 along c, with a harmonic mean of 11000. A product of over 999 isn't given as a value, since it is only rough, and the k-mesh's noise can make it far too low.", "With under 0.02 states per eV and atom at the Fermi level the sums are unsure, since the k-meshes may miss or misjudge such small pockets of carriers. The valence and conduction bands overlap by next to nothing, if at all, so the number of carriers depends strongly on the temperature.", "These figures aren't settled: between the two densest k-meshes that were used, the lowest, the middle and the highest plasma frequency differ by 0.01, 0.01 and 0.01 eV, and their root mean square by 8%.", "A plasma frequency under 0.2 eV may be mostly the k-mesh's noise.", "These figures fail our check of the slopes at some points, where the interpolated ones are about 7% too steep."]}, "run_times": {"this_property": ["r²SCAN+rVV10 single point with band energies, 7 runs (4 atoms, 490 k-points): from 11 s (bands at 205 k-points) to 30 s (bands at 320 k-points) on 4 vCPUs, summing to 2.1 min.", "r²SCAN+rVV10 single point with band energies, 8 runs (4 atoms, 490 k-points): from 10 s (bands at 486 k-points) to 70 s (bands at 1,734 k-points) on 16 vCPUs, summing to 3.9 min.", "BoltzTraP2, band interpolation and Boltzmann transport, 4 runs (4 atoms, 4 bands): from 4 s (84 irreducible k-points) to 18 s (1,305 irreducible k-points) on 4 vCPUs (AMD EPYC), summing to 32 s.", "BoltzTraP2, band interpolation and Boltzmann transport, 2 runs (4 atoms, 4 bands): 53 s (3,468 irreducible k-points) and 6.4 min (9,516 irreducible k-points) on 32 vCPUs (AMD EPYC).", "Together these used 5.1 vCPU-hours."]}}